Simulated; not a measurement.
{"material": "amorphous SiO₂/largely crystalline HfO₂ with an oxide layer of 75% Gd and 25% Th", "family": "dipole layers between amorphous silica and largely crystalline hafnia", "design": {"dopant": "Gd", "codopant": "Th", "share": 25}, "added_cations_1e14_per_cm2": {"Gd": 5.44, "Th": 1.81}, "method": "Learned potentials made this structure. NEP89 quenched the two films, and PET-MAD relaxed them, and then, with every mass set to 25 u, melted the middle of the stack at 5000 K, held it at 3200 K for 4.5 ps, cooled it to 1400 K in 9 ps and then to 100 K, and relaxed it. r²SCAN in VASP at 420 eV (PAW, Γ point, dipole correction) then relaxed it for up to 12 steps, towards 0.12 eV/Å. Atoms tagged 0 stayed where the potentials put them, and those tagged 2 moved as one body. A threshold shift is the vacuum step of a blank, which is the same stack with a layer of HfO₂, less this stack's. The learned potential is poor for open 4f shells, so it melted Y in place of Gd, and only the DFT relaxation tells the two apart. There Gd is trivalent, with its 4f electrons held in the core, so their levels are left out of the gap. Our DFT code has no PAW file of Eu, Gd or Yb with 4f in the core, so VASP calculated these cells. The undoped ones are our DFT code's.", "check_against_measurements": "This method missed its check: for six elements, differences between mean shifts were 0.32 V off, where 0.25 was allowed and predicting no change gives 0.44. That supports a large change's direction, and not its size. The other quantities are unchecked. Measured with Gd alone, in other stacks: about −0.35 V from a cap of unknown dose, though +0.11 V without the gate's silicon overlayer (Caraveo-Frescas et al., Applied Physics Letters, 2012). No measured shift was compared for Th.", "limits": "There is no silicon channel, gate metal or fixed charge, and the layer was put at the interface by hand. The potentials have no explicit long-range electrostatics. PET-MAD's energies favour large dipoles more than r²SCAN's do, so it probably exaggerates differences between layers. The slab's free faces can set its gap. The melt's height is fixed by an assumed volume for each oxide, which the added thickness mostly repeats.", "note": "This is one small glass. Its step scatters from glass to glass by 0.6 to 1.2 V, depending on the layer, so only the mean of many is a prediction. A state's shares are of its weight inside VASP's PAW spheres, and another division would give other shares.", "zero_of_the_shifts": "The blank only adds HfO₂ to HfO₂, which should shift nothing, yet its vacuum step lies 0.26 ± 0.05 V from that of the stack with no layer, for an unknown cause. So the zero of these shifts is unsure by about that much, and those from the blank were mostly more negative than the measured ones.", "threshold_shift_of_all_cells_V": {"mean": -0.355, "standard_error": 0.073, "cells": 128, "mean_from_the_stack_with_no_layer": -0.09}, "r2SCAN": {"vacuum_step_hafnia_less_silica_eV": -2.055, "slab_gap_eV": 3.923, "highest_filled_state_shares": {"O": 0.92, "Si": 0.01, "Hf": 0.05, "Gd": 0.02, "Th": 0.0}, "lowest_empty_state_shares": {"O": 0.14, "Si": 0.0, "Hf": 0.86, "Gd": 0.0, "Th": 0.0}, "threshold_shift_V": 0.375, "largest_force_left_eV_per_angstrom": 0.206, "dopants": {"Gd": {"effective_coordination_number": 5.27, "oxygen_bond_angstrom": 2.326, "share_of_its_oxygens_on_Si": 0.64, "share_of_its_oxygens_on_Hf": 0.48}, "Th": {"effective_coordination_number": 5.42, "oxygen_bond_angstrom": 2.301, "share_of_its_oxygens_on_Si": 0.5, "share_of_its_oxygens_on_Hf": 0.67}}, "Si_O_Si_bridges": 38, "oxygens_on_one_Si": 20, "O_O_bonds": 0}, "structure_from_the_learned_potentials": {"cell_angstrom": [10.5, 10.5, 29.0], "elements": "O O Si O O Si O Si Si O O O Si O O O O O O O O O O Si O O O O O Si Si O Si Si O O O O Si O O O O Si Si O Si Si Si O O Si Si O Si O O O Si O O O Si O Si O O Si O O O Si O O Hf O O O Hf O Hf O O O O O O Hf O O Hf O O O O O Hf O Hf O Hf O Hf O Hf Hf O Hf Hf Hf O Hf O O Hf O O Hf O Hf O Hf O O O O O O O O Hf Hf O Hf O O O O Hf O Hf O O O Gd O O O O Th O O O O O Gd Gd Gd O O O Gd O Gd Th", "tags": "101110010000011110111100011001100101111000100010100000101101001000011010121221211211122112111121122211222212222121212122112212211112111222211212111111111111111111111", "positions_angstrom": [[6.556, 6.747, 10.873], [4.267, 9.809, 8.665], [3.506, 0.55, 11.843], [3.482, 4.152, 16.441], [0.298, 4.376, 11.227], [1.011, 0.326, 6.617], [6.202, 9.382, 6.744], [3.825, 2.611, 13.933], [4.406, 6.244, 7.086], [1.91, 1.123, 5.516], [3.037, 5.492, 7.477], [6.726, 3.792, 5.056], [10.164, 8.204, 6.505], [1.144, 6.434, 9.807], [9.505, 4.94, 13.663], [4.541, 9.879, 12.303], [0.122, 8.74, 11.675], [7.624, 4.59, 7.475], [2.207, 8.996, 10.214], [2.226, 3.004, 14.056], [4.016, 1.971, 12.454], [3.161, 0.86, 10.263], [8.337, 10.475, 7.735], [10.288, 6.881, 9.046], [7.386, 8.302, 8.783], [1.893, 3.956, 9.205], [8.071, 8.968, 11.251], [5.408, 3.419, 7.338], [9.9, 5.67, 8.04], [1.698, 8.976, 11.779], [9.168, 0.75, 14.544], [10.489, 1.35, 7.323], [3.357, 1.663, 6.043], [1.614, 4.974, 10.432], [8.288, 2.269, 6.403], [7.627, 3.813, 12.25], [2.8, 5.095, 11.527], [4.917, 9.648, 18.319], [7.661, 7.726, 10.277], [9.252, 4.658, 5.553], [2.946, 2.609, 7.324], [0.332, 9.541, 5.892], [8.894, 7.703, 13.395], [2.288, 4.052, 7.652], [7.985, 3.82, 6.084], [8.599, 2.178, 9.039], [9.2, 8.915, 12.434], [4.647, 9.438, 7.123], [2.798, 10.142, 9.228], [0.233, 6.815, 5.87], [1.908, 10.267, 7.842], [6.268, 4.406, 8.328], [8.918, 1.454, 7.641], [4.84, 5.424, 5.72], [4.283, 5.02, 15.281], [10.433, 8.205, 8.119], [2.413, 7.885, 12.743], [6.494, 4.074, 9.869], [7.622, 9.087, 7.398], [9.035, 6.782, 10.087], [4.16, 0.255, 6.27], [5.475, 5.844, 8.295], [8.456, 3.714, 13.677], [4.175, 7.852, 6.876], [10.364, 5.351, 6.508], [8.543, 8.26, 6.345], [1.026, 4.237, 6.651], [7.065, 9.674, 16.113], [7.957, 8.319, 16.042], [4.233, 2.712, 5.126], [4.548, 4.14, 13.877], [5.255, 3.833, 5.742], [8.126, 2.625, 17.095], [6.473, 0.93, 23.883], [6.568, 2.748, 19.807], [6.476, 4.43, 23.893], [1.222, 0.928, 23.884], [5.332, 1.012, 20.218], [2.518, 9.67, 23.515], [7.268, 10.173, 17.688], [6.622, 6.248, 19.808], [9.243, 2.678, 22.124], [10.294, 9.421, 18.137], [2.592, 4.478, 20.024], [5.149, 6.254, 18.472], [8.915, 7.93, 23.936], [6.521, 6.176, 21.932], [3.961, 4.388, 18.549], [4.494, 1.841, 15.152], [6.518, 9.68, 21.926], [1.268, 6.115, 19.81], [7.812, 1.113, 19.789], [2.317, 9.972, 18.415], [7.819, 7.706, 19.108], [6.522, 2.686, 21.93], [2.932, 2.525, 18.425], [7.15, 4.285, 16.922], [1.27, 6.174, 21.932], [2.52, 2.674, 23.517], [6.474, 7.931, 23.885], [6.4, 9.862, 19.65], [7.51, 4.531, 19.101], [7.769, 9.676, 23.51], [3.99, 9.672, 22.124], [10.356, 0.928, 22.41], [7.77, 2.676, 23.514], [5.567, 9.425, 15.587], [7.77, 6.177, 23.517], [2.519, 6.172, 23.519], [10.355, 7.927, 22.411], [3.663, 7.924, 23.942], [1.331, 9.665, 16.65], [3.668, 4.422, 23.944], [2.524, 7.882, 19.96], [5.104, 7.924, 22.414], [0.009, 7.816, 20.33], [3.992, 6.174, 22.131], [9.166, 7.548, 17.577], [1.222, 7.924, 23.887], [10.359, 4.427, 22.414], [0.906, 4.852, 15.558], [1.079, 9.464, 19.863], [8.914, 0.924, 23.935], [9.241, 9.678, 22.118], [5.262, 4.36, 20.308], [3.662, 0.919, 23.937], [1.272, 2.684, 21.93], [2.384, 0.735, 16.125], [0.332, 2.699, 18.05], [5.644, 5.459, 15.996], [3.872, 7.946, 18.512], [5.109, 4.426, 22.418], [0.23, 6.36, 18.072], [1.336, 2.833, 19.781], [0.106, 4.415, 20.293], [3.995, 2.676, 22.13], [1.268, 9.675, 21.928], [8.918, 4.425, 23.937], [5.104, 0.924, 22.412], [5.404, 8.042, 20.269], [1.605, 6.453, 16.418], [1.225, 4.427, 23.892], [5.729, 6.732, 13.482], [9.242, 6.177, 22.128], [1.224, 4.882, 13.319], [8.341, 5.89, 16.771], [2.699, 6.077, 18.121], [0.35, 0.924, 20.179], [7.758, 0.388, 15.271], [4.324, 8.341, 13.906], [3.203, 6.195, 14.877], [2.066, 10.463, 12.426], [9.184, 2.281, 13.984], [2.884, 8.249, 16.587], [7.437, 4.106, 14.872], [5.578, 5.118, 11.787], [1.584, 2.827, 16.205], [8.729, 3.9, 10.268], [5.568, 3.039, 18.01], [0.304, 7.932, 16.02], [9.348, 10.314, 13.259], [4.255, 1.042, 17.181], [10.3, 0.599, 15.748], [7.767, 6.47, 14.604], [9.237, 1.104, 18.037]]}, "structure_after_r2SCAN": {"cell_angstrom": [10.5, 10.5, 29.0], "elements": "O O Si O O Si O Si Si O O O Si O O O O O O O O O O Si O O O O O Si Si O Si Si O O O O Si O O O O Si Si O Si Si Si O O Si Si O Si O O O Si O O O Si O Si O O Si O O O Si O O Hf O O O Hf O Hf O O O O O O Hf O O Hf O O O O O Hf O Hf O Hf O Hf O Hf Hf O Hf Hf Hf O Hf O O Hf O O Hf O Hf O Hf O O O O O O O O Hf Hf O Hf O O O O Hf O Hf O O O Gd O O O O Th O O O O O Gd Gd Gd O O O Gd O Gd Th", "tags": "101110010000011110111100011001100101111000100010100000101101001000011010121221211211122112111121122211222212222121212122112212211112111222211212111111111111111111111", "positions_angstrom": [[6.588, 6.63, 10.817], [4.267, 9.809, 8.665], [3.341, 0.776, 11.78], [2.969, 4.643, 16.29], [0.286, 4.52, 11.172], [1.011, 0.326, 6.617], [6.202, 9.382, 6.744], [3.374, 2.992, 13.823], [4.406, 6.244, 7.086], [1.91, 1.123, 5.516], [3.037, 5.492, 7.477], [6.726, 3.792, 5.056], [10.164, 8.204, 6.505], [1.178, 6.487, 9.764], [9.086, 5.083, 13.342], [4.43, 10.157, 12.215], [-0.112, 9.211, 11.437], [7.624, 4.59, 7.475], [2.162, 9.087, 10.198], [1.828, 3.546, 13.871], [3.651, 2.248, 12.399], [3.06, 0.981, 10.178], [8.337, 10.475, 7.735], [10.288, 6.881, 9.046], [7.386, 8.302, 8.783], [1.897, 3.943, 9.202], [7.83, 8.936, 11.296], [5.408, 3.419, 7.338], [9.9, 5.67, 8.04], [1.465, 9.168, 11.666], [8.696, 0.944, 14.433], [10.489, 1.35, 7.323], [3.357, 1.663, 6.043], [1.635, 5.018, 10.372], [8.288, 2.269, 6.403], [7.181, 3.744, 12.282], [2.881, 5.248, 11.372], [4.368, 10.076, 18.089], [7.627, 7.69, 10.258], [9.252, 4.658, 5.553], [2.946, 2.609, 7.324], [0.332, 9.541, 5.892], [9.134, 7.777, 13.283], [2.288, 4.052, 7.652], [7.985, 3.82, 6.084], [8.599, 2.178, 9.039], [9.056, 9.069, 12.349], [4.647, 9.438, 7.123], [2.797, 10.195, 9.2], [0.233, 6.815, 5.87], [1.908, 10.267, 7.842], [6.268, 4.406, 8.328], [8.918, 1.454, 7.641], [4.84, 5.424, 5.72], [3.871, 5.391, 15.141], [10.433, 8.205, 8.119], [1.932, 7.959, 12.642], [6.43, 4.018, 9.853], [7.622, 9.087, 7.398], [9.076, 6.868, 10.129], [4.16, 0.255, 6.27], [5.475, 5.844, 8.295], [8.092, 3.845, 13.622], [4.175, 7.852, 6.876], [10.364, 5.351, 6.508], [8.543, 8.26, 6.345], [1.026, 4.237, 6.651], [6.586, 9.991, 15.908], [7.578, 8.704, 15.74], [4.233, 2.712, 5.126], [4.213, 4.465, 13.797], [5.255, 3.833, 5.742], [7.204, 2.959, 17.621], [5.852, 1.411, 23.619], [6.05, 3.154, 19.466], [5.855, 4.911, 23.629], [0.601, 1.409, 23.62], [4.717, 1.487, 19.919], [1.896, 10.152, 23.251], [6.788, 10.447, 17.489], [6.046, 6.723, 19.593], [8.622, 3.159, 21.86], [9.788, 9.81, 17.972], [1.957, 4.931, 19.859], [4.608, 6.693, 18.217], [8.293, 8.411, 23.672], [5.9, 6.658, 21.668], [3.376, 4.846, 18.418], [3.958, 2.236, 15.096], [5.897, 10.161, 21.662], [0.712, 6.6, 19.591], [7.216, 1.38, 19.684], [1.737, 10.64, 18.213], [7.28, 8.101, 18.872], [5.901, 3.167, 21.666], [2.213, 3.071, 18.187], [6.679, 4.741, 16.816], [0.649, 6.655, 21.668], [1.899, 3.155, 23.254], [5.853, 8.412, 23.621], [5.822, 10.318, 19.444], [6.926, 5.074, 18.916], [7.148, 10.158, 23.246], [3.369, 10.154, 21.86], [9.735, 1.409, 22.146], [7.149, 3.157, 23.25], [5.116, 9.629, 15.397], [7.149, 6.658, 23.253], [1.897, 6.653, 23.255], [9.734, 8.408, 22.147], [3.042, 8.405, 23.678], [0.835, 10.123, 16.462], [3.047, 4.903, 23.68], [1.959, 8.401, 19.679], [4.483, 8.405, 22.15], [-0.546, 8.292, 20.097], [3.371, 6.655, 21.867], [8.663, 7.987, 17.378], [0.6, 8.405, 23.623], [9.738, 4.908, 22.15], [0.41, 5.411, 15.316], [0.553, 9.938, 19.631], [8.293, 1.405, 23.671], [8.62, 10.159, 21.854], [4.693, 4.82, 20.072], [3.041, 1.4, 23.673], [0.651, 3.165, 21.666], [1.776, 1.202, 15.853], [-0.371, 3.145, 17.793], [5.264, 5.788, 15.831], [3.39, 8.355, 18.302], [4.488, 4.907, 22.154], [-0.273, 6.814, 17.843], [0.649, 3.342, 19.525], [-0.527, 4.93, 20.038], [3.373, 3.158, 21.866], [0.647, 10.156, 21.664], [8.296, 4.906, 23.674], [4.482, 1.405, 22.148], [4.811, 8.489, 20.035], [1.144, 6.94, 16.259], [0.604, 4.908, 23.628], [5.484, 6.98, 13.315], [8.621, 6.658, 21.864], [0.842, 5.584, 13.131], [7.904, 6.294, 16.581], [2.166, 6.531, 17.982], [-0.281, 1.406, 19.935], [7.204, 0.768, 15.072], [4.02, 8.548, 13.71], [2.858, 6.617, 14.732], [1.95, 10.585, 12.387], [8.919, 2.469, 13.921], [2.39, 8.7, 16.468], [7.247, 4.266, 14.94], [5.263, 5.157, 11.649], [1.05, 3.342, 15.993], [8.61, 3.814, 10.421], [4.862, 3.52, 17.845], [-0.151, 8.382, 15.846], [8.929, 10.45, 13.208], [3.596, 1.512, 17.15], [9.692, 0.786, 15.718], [7.553, 6.743, 14.325], [8.666, 1.424, 17.931]]}, "run_times": ["melt and quench of 2 cells with the learned potential PET-MAD, 64 runs (165 atoms): 2,091 to 6,829 s each on 4 vCPUs (AMD EPYC, Intel Xeon).", "r²SCAN relaxation in VASP, 128 runs (165 atoms): 1,042 to 4,880 s each on 16 vCPUs (AMD EPYC, Intel Xeon).", "HSE06 single point in VASP, 4 runs (165 atoms): 1,781 to 2,546 s each on 16 vCPUs (AMD EPYC)."]}